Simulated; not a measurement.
{"formula": "Ra2CuTeO6", "space_group": "C2/m", "property": "Bader charges", "method": {"name": "r²SCAN+U (U = 3 eV on Cu), with Bader's analysis of the density", "program": "our DFT code", "known_error": "In our tests on over 100 crystals, our DFT code's and VASP's mean charges of an element differed by 0.01 e in the median, and by about 0.3 e at most, in perchlorates, where our DFT code's match a calculation with all the electrons."}, "notes": ["Sites are numbered by element in the order of the structure's list, and are given only where an element's atoms differ by 0.05 e or more.", "A Bader charge is not an oxidation state: in a salt it's usually smaller, and in an alloy it also counts how the atoms share the space.", "Our own script averages the atoms' charges, and gives any maximum of the density on a bond between two like atoms of a non-metal or metalloid to those atoms.", "The values leave out spin–orbit coupling.", "The remaining notes are on the crystal's structure and ground state.", "Nearly all the compounds of Ra from which the hull is built are copies of like elements' compounds, so a missing competing phase is likelier than usual.", "In our tests on ten oxides and oxychlorides of divalent Cu, the gap in r²SCAN with a U missed measured ones by 0.4 eV on average, and was from 1.0 too narrow to 0.4 too wide.", "r²SCAN+U can choose the wrong magnetic order, or give one to a crystal that really has none."], "values": {"mean_charges_e": {"Ra": 1.66, "Cu": 1.21, "Te": 3.35, "O": -1.31}, "charges_of_unlike_sites_e": {"O1": -1.33, "O2": -1.34, "O3": -1.33, "O4": -1.27}, "mean_basin_volumes_Å3": {"Ra": 25.5, "Cu": 9.4, "Te": 8.4, "O": 13.3}}, "structure": {"cell": {"a": 10.477, "b": 5.824, "c": 10.251, "beta": 107.71}, "sites": [["Ra", "4i", 0.1301, 0, 0.3738], ["Ra", "4i", 0.282, 0, 0.8549], ["Cu", "4i", 0.4126, 0, 0.2177], ["Te", "2a", 0, 0, 0], ["Te", "2d", 0, 0.5, 0.5], ["O", "4i", 0.1837, 0, 0.1123], ["O", "4i", 0.3668, 0, 0.594], ["O", "8j", 0.0411, 0.2387, 0.8848], ["O", "8j", 0.101, 0.2768, 0.633]], "relaxed_in": "r²SCAN+U (U = 3 eV on Cu)", "starting_structure": "a guess, made by putting other elements into another crystal's structure, with its cell estimated from like compounds, by learned potentials and a fit to DFT's volumes"}, "ground_state": {"method": "r²SCAN+U", "program": "our DFT code", "energy_above_hull_meV_per_atom": 0, "magnetic_order": "antiferromagnetic"}, "notes_on_the_results": {"notes": ["The remaining notes are on the crystal's structure and ground state.", "The crystal's relaxation began in space group P-1 with 20 atoms in the primitive cell, and ended within 0.03 Å of the higher symmetry of space group C2/m."]}, "run_times": {"this_property": ["Our DFT code, r²SCAN+U single point with Bader charges (40 atoms, 84 k-points, spin-polarised): 2.9 min on 16 vCPUs (Intel Xeon)."]}}